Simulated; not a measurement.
{"material": "amorphous Y₀.₆P₀.₄O₁.₉ on 4H-SiC", "family": "amorphous insulators on GaN and silicon carbide", "design": {"channel": "4H-SiC", "host": "Y", "guest": "P", "share": 0.4, "nitrogen": 0}, "what": "one periodic stack of amorphous Y₀.₆P₀.₄O₁.₉ and 4H-SiC(0001), with two interfaces", "formula": "Y19C120H24O73P13Si120", "method": "Quenched from the melt with the learned potential PET-MAD, and partly relaxed in r²SCAN with the channel's inner planes held. The barriers use this stack's line-up, HSE06 edges for the channel, and dielectric-dependent PBE0 edges for the vibrating glass. The channel is two mirrored halves, whose backs are capped with hydrogen and face each other across a gap.", "check_against_measurements": {"summary": "Barriers for holes were compared with 18 photoemission values from three groups, mostly of simple oxides on GaN. A change of insulator within one group's values was 0.63 eV off, against 1.03 eV for predicting no change, but among the metal oxides alone it was hardly better than predicting no change. Barriers for electrons failed the same check (1.6 eV off, no better than no change), and oxynitrides, the interface's own dipole and the other properties are unchecked.", "properties": {"barrier for holes": {"bar": "missed, with an error in a change of 0.63 eV, where 0.5 was allowed and predicting no change gives 1.03", "least_change_taken_as_resolved": "0.65 eV"}}, "failed": {"barrier for electrons": "an error in a change of 1.63 eV, against a bar of 0.50 and 1.60 for predicting no change"}}, "known_limit": "Against 12 measured cases on GaN and SiC, ten of this method's conduction edges were within about 0.8 eV, as often high as low. MgO's was about 3 eV too low, and that of an oxide of Al and Ti 1.5 eV too high. So a change in the barrier for electrons between insulators was no better than predicting none.", "caveats": ["By our own rule, a cell is partly crystallised if its cations' strongest Bragg peak is over half a perfect crystal's. Glassy ones have 0.15 to 0.4 of it, and some lie between.", "The hybrid's gaps of these glasses can miss those of real films by about 2 eV either way. Silica's is 9.9 eV against a measured 8.9 (Afanas'ev and Stesmans, 2000), and MgO's barriers on GaN are 2.3 eV for holes and 0.1 for electrons, against a measured 1.2 and 2.8 (Supardan and colleagues, 2019)."], "quench_ps": 13.8, "partly_crystallised": false, "strongest_bragg_peak_of_the_cations": 0.281, "barriers_ev": {"electrons": 1.231, "holes": 3.093}, "r2scan_gap_at_one_k_point_ev": 2.57, "largest_force_left_ev_angstrom": 0.082, "structure_from_learned_potential": {"lattice_angstrom": [[9.228, 5.328, 0.0], [-9.228, 5.328, 0.0], [0.0, 0.0, 44.134]], "sites_fractional": [["Si", 0.9977, 0.4955, 0.6196], ["Si", 0.1618, 0.826, 0.6218], ["Si", 0.9958, 0.0027, 0.623], ["Si", 0.1617, 0.3311, 0.6233], ["Si", 0.3286, 0.6635, 0.6208], ["Si", 0.3288, 0.1615, 0.6222], ["Si", 0.4918, 0.5012, 0.6204], ["Si", 0.6664, 0.8353, 0.6218], ["Si", 0.4943, 0.9939, 0.6209], ["Si", 0.6681, 0.3446, 0.6201], ["Si", 0.8324, 0.6683, 0.6186], ["Si", 0.8269, 0.1686, 0.6211], ["C", 0.1635, 0.6644, 0.6061], ["C", 0.3278, 0.9958, 0.6073], ["C", 0.1647, 0.1661, 0.608], ["C", 0.3256, 0.4966, 0.6063], ["C", 0.4977, 0.8302, 0.6065], ["C", 0.4959, 0.333, 0.608], ["C", 0.6638, 0.666, 0.6067], ["C", 0.8314, 0.0026, 0.6073], ["C", 0.661, 0.1708, 0.6076], ["C", 0.8333, 0.5023, 0.6055], ["C", 0.999, 0.8363, 0.6076], ["C", 0.9972, 0.3293, 0.6065], ["Si", 0.1666, 0.6666, 0.5638], ["Si", 0.3319, 0.9989, 0.5643], ["Si", 0.1661, 0.1667, 0.5647], ["Si", 0.3313, 0.4991, 0.564], ["Si", 0.4996, 0.8325, 0.5641], ["Si", 0.499, 0.3328, 0.5642], ["Si", 0.6659, 0.6668, 0.5639], ["Si", 0.8334, 0.0007, 0.5644], ["Si", 0.6657, 0.1677, 0.5642], ["Si", 0.8332, 0.5, 0.5631], ["Si", 0.0003, 0.8346, 0.5642], ["Si", 0.0002, 0.3323, 0.564], ["C", 0.1667, 0.5, 0.5497], ["C", 0.3333, 0.8333, 0.5497], ["C", 0.1667, 1.0, 0.5497], ["C", 0.3333, 0.3333, 0.5497], ["C", 0.5, 0.6667, 0.5497], ["C", 0.5, 0.1667, 0.5497], ["C", 0.6667, 0.5, 0.5497], ["C", 0.8333, 0.8333, 0.5497], ["C", 0.6667, 1.0, 0.5497], ["C", 0.8333, 0.3333, 0.5497], ["C", 0.0, 0.6667, 0.5497], ["C", 0.0, 0.1667, 0.5497], ["Si", 0.1667, 0.5, 0.5068], ["Si", 0.3333, 0.8333, 0.5068], ["Si", 0.1667, 1.0, 0.5068], ["Si", 0.3333, 0.3333, 0.5068], ["Si", 0.5, 0.6667, 0.5068], ["Si", 0.5, 0.1667, 0.5068], ["Si", 0.6667, 0.5, 0.5068], ["Si", 0.8333, 0.8333, 0.5068], ["Si", 0.6667, 1.0, 0.5068], ["Si", 0.8333, 0.3333, 0.5068], ["Si", 0.0, 0.6667, 0.5068], ["Si", 0.0, 0.1667, 0.5068], ["C", 0.1667, 0.6667, 0.4925], ["C", 0.3333, 0.0, 0.4925], ["C", 0.1667, 0.1667, 0.4925], ["C", 0.3333, 0.5, 0.4925], ["C", 0.5, 0.8333, 0.4925], ["C", 0.5, 0.3333, 0.4925], ["C", 0.6667, 0.6667, 0.4925], ["C", 0.8333, 0.0, 0.4925], ["C", 0.6667, 0.1667, 0.4925], ["C", 0.8333, 0.5, 0.4925], ["C", 0.0, 0.8333, 0.4925], ["C", 0.0, 0.3333, 0.4925], ["Si", 0.1667, 0.6667, 0.4498], ["Si", 0.3333, 0.0, 0.4498], ["Si", 0.1667, 0.1667, 0.4498], ["Si", 0.3333, 0.5, 0.4498], ["Si", 0.5, 0.8333, 0.4498], ["Si", 0.5, 0.3333, 0.4498], ["Si", 0.6667, 0.6667, 0.4498], ["Si", 0.8333, 0.0, 0.4498], ["Si", 0.6667, 0.1667, 0.4498], ["Si", 0.8333, 0.5, 0.4498], ["Si", 0.0, 0.8333, 0.4498], ["Si", 0.0, 0.3333, 0.4498], ["C", 1.0, 0.5, 0.4356], ["C", 0.1667, 0.8333, 0.4356], ["C", 0.0, 0.0, 0.4356], ["C", 0.1667, 0.3333, 0.4356], ["C", 0.3333, 0.6667, 0.4356], ["C", 0.3333, 0.1667, 0.4356], ["C", 0.5, 0.5, 0.4356], ["C", 0.6667, 0.8333, 0.4356], ["C", 0.5, 1.0, 0.4356], ["C", 0.6667, 0.3333, 0.4356], ["C", 0.8333, 0.6667, 0.4356], ["C", 0.8333, 0.1667, 0.4356], ["Si", 1.0, 0.5, 0.3927], ["Si", 0.1667, 0.8333, 0.3927], ["Si", 0.0, 0.0, 0.3927], ["Si", 0.1667, 0.3333, 0.3927], ["Si", 0.3333, 0.6667, 0.3927], ["Si", 0.3333, 0.1667, 0.3927], ["Si", 0.5, 0.5, 0.3927], ["Si", 0.6667, 0.8333, 0.3927], ["Si", 0.5, 1.0, 0.3927], ["Si", 0.6667, 0.3333, 0.3927], ["Si", 0.8333, 0.6667, 0.3927], ["Si", 0.8333, 0.1667, 0.3927], ["C", 0.1667, 0.6667, 0.3784], ["C", 0.3333, 0.0, 0.3784], ["C", 0.1667, 0.1667, 0.3784], ["C", 0.3333, 0.5, 0.3784], ["C", 0.5, 0.8333, 0.3784], ["C", 0.5, 0.3333, 0.3784], ["C", 0.6667, 0.6667, 0.3784], ["C", 0.8333, 0.0, 0.3784], ["C", 0.6667, 0.1667, 0.3784], ["C", 0.8333, 0.5, 0.3784], ["C", 0.0, 0.8333, 0.3784], ["C", 0.0, 0.3333, 0.3784], ["H", 0.1667, 0.6667, 0.3542], ["H", 0.3333, 0.0, 0.3542], ["H", 0.1667, 0.1667, 0.3542], ["H", 0.3333, 0.5, 0.3542], ["H", 0.5, 0.8333, 0.3542], ["H", 0.5, 0.3333, 0.3542], ["H", 0.6667, 0.6667, 0.3542], ["H", 0.8333, 0.0, 0.3542], ["H", 0.6667, 0.1667, 0.3542], ["H", 0.8333, 0.5, 0.3542], ["H", 0.0, 0.8333, 0.3542], ["H", 0.0, 0.3333, 0.3542], ["Si", 0.0039, 0.5071, 1.0], ["Si", 0.174, 0.8432, 0.9985], ["Si", 0.0053, 0.007, 0.0024], ["Si", 0.1702, 0.3364, 0.0034], ["Si", 0.3348, 0.6678, 0.0006], ["Si", 0.3406, 0.1736, 0.0016], ["Si", 0.5068, 0.5049, 0.9982], ["Si", 0.6679, 0.8363, 0.9997], ["Si", 0.5041, 0.0026, 0.9991], ["Si", 0.6715, 0.3395, 0.9972], ["Si", 0.8381, 0.6732, 0.0008], ["Si", 0.8396, 0.1713, 0.0023], ["C", 0.1691, 0.6726, 0.0139], ["C", 0.3394, 0.0046, 0.0145], ["C", 0.1701, 0.1708, 0.016], ["C", 0.3379, 0.5016, 0.0141], ["C", 0.5023, 0.8357, 0.0142], ["C", 0.5083, 0.3408, 0.014], ["C", 0.6689, 0.6712, 0.0141], ["C", 0.8356, 0.0025, 0.0147], ["C", 0.6717, 0.1716, 0.0127], ["C", 0.8364, 0.5032, 0.0138], ["C", 0.0064, 0.8409, 0.0139], ["C", 0.0038, 0.3393, 0.0151], ["Si", 0.1668, 0.6681, 0.0568], ["Si", 0.3344, 0.0002, 0.0569], ["Si", 0.1673, 0.1671, 0.0581], ["Si", 0.3347, 0.5002, 0.0571], ["Si", 0.5003, 0.8337, 0.0569], ["Si", 0.5024, 0.3353, 0.0566], ["Si", 0.6664, 0.6671, 0.0568], ["Si", 0.8331, 0.9997, 0.0576], ["Si", 0.667, 0.1678, 0.0565], ["Si", 0.8333, 0.5, 0.0567], ["Si", 0.0016, 0.8347, 0.057], ["Si", 0.0004, 0.3348, 0.0578], ["C", 0.1667, 0.5, 0.0712], ["C", 0.3333, 0.8333, 0.0712], ["C", 0.1667, 1.0, 0.0712], ["C", 0.3333, 0.3333, 0.0712], ["C", 0.5, 0.6667, 0.0712], ["C", 0.5, 0.1667, 0.0712], ["C", 0.6667, 0.5, 0.0712], ["C", 0.8333, 0.8333, 0.0712], ["C", 0.6667, 1.0, 0.0712], ["C", 0.8333, 0.3333, 0.0712], ["C", 0.0, 0.6667, 0.0712], ["C", 0.0, 0.1667, 0.0712], ["Si", 0.1667, 0.5, 0.1141], ["Si", 0.3333, 0.8333, 0.1141], ["Si", 0.1667, 1.0, 0.1141], ["Si", 0.3333, 0.3333, 0.1141], ["Si", 0.5, 0.6667, 0.1141], ["Si", 0.5, 0.1667, 0.1141], ["Si", 0.6667, 0.5, 0.1141], ["Si", 0.8333, 0.8333, 0.1141], ["Si", 0.6667, 1.0, 0.1141], ["Si", 0.8333, 0.3333, 0.1141], ["Si", 0.0, 0.6667, 0.1141], ["Si", 0.0, 0.1667, 0.1141], ["C", 0.1667, 0.6667, 0.1284], ["C", 0.3333, 0.0, 0.1284], ["C", 0.1667, 0.1667, 0.1284], ["C", 0.3333, 0.5, 0.1284], ["C", 0.5, 0.8333, 0.1284], ["C", 0.5, 0.3333, 0.1284], ["C", 0.6667, 0.6667, 0.1284], ["C", 0.8333, 0.0, 0.1284], ["C", 0.6667, 0.1667, 0.1284], ["C", 0.8333, 0.5, 0.1284], ["C", 0.0, 0.8333, 0.1284], ["C", 0.0, 0.3333, 0.1284], ["Si", 0.1667, 0.6667, 0.1712], ["Si", 0.3333, 0.0, 0.1712], ["Si", 0.1667, 0.1667, 0.1712], ["Si", 0.3333, 0.5, 0.1712], ["Si", 0.5, 0.8333, 0.1712], ["Si", 0.5, 0.3333, 0.1712], ["Si", 0.6667, 0.6667, 0.1712], ["Si", 0.8333, 0.0, 0.1712], ["Si", 0.6667, 0.1667, 0.1712], ["Si", 0.8333, 0.5, 0.1712], ["Si", 0.0, 0.8333, 0.1712], ["Si", 0.0, 0.3333, 0.1712], ["C", 1.0, 0.5, 0.1853], ["C", 0.1667, 0.8333, 0.1853], ["C", 0.0, 0.0, 0.1853], ["C", 0.1667, 0.3333, 0.1853], ["C", 0.3333, 0.6667, 0.1853], ["C", 0.3333, 0.1667, 0.1853], ["C", 0.5, 0.5, 0.1853], ["C", 0.6667, 0.8333, 0.1853], ["C", 0.5, 1.0, 0.1853], ["C", 0.6667, 0.3333, 0.1853], ["C", 0.8333, 0.6667, 0.1853], ["C", 0.8333, 0.1667, 0.1853], ["Si", 1.0, 0.5, 0.2282], ["Si", 0.1667, 0.8333, 0.2282], ["Si", 0.0, 0.0, 0.2282], ["Si", 0.1667, 0.3333, 0.2282], ["Si", 0.3333, 0.6667, 0.2282], ["Si", 0.3333, 0.1667, 0.2282], ["Si", 0.5, 0.5, 0.2282], ["Si", 0.6667, 0.8333, 0.2282], ["Si", 0.5, 1.0, 0.2282], ["Si", 0.6667, 0.3333, 0.2282], ["Si", 0.8333, 0.6667, 0.2282], ["Si", 0.8333, 0.1667, 0.2282], ["C", 0.1667, 0.6667, 0.2425], ["C", 0.3333, 0.0, 0.2425], ["C", 0.1667, 0.1667, 0.2425], ["C", 0.3333, 0.5, 0.2425], ["C", 0.5, 0.8333, 0.2425], ["C", 0.5, 0.3333, 0.2425], ["C", 0.6667, 0.6667, 0.2425], ["C", 0.8333, 0.0, 0.2425], ["C", 0.6667, 0.1667, 0.2425], ["C", 0.8333, 0.5, 0.2425], ["C", 0.0, 0.8333, 0.2425], ["C", 0.0, 0.3333, 0.2425], ["H", 0.1667, 0.6667, 0.2667], ["H", 0.3333, 0.0, 0.2667], ["H", 0.1667, 0.1667, 0.2667], ["H", 0.3333, 0.5, 0.2667], ["H", 0.5, 0.8333, 0.2667], ["H", 0.5, 0.3333, 0.2667], ["H", 0.6667, 0.6667, 0.2667], ["H", 0.8333, 0.0, 0.2667], ["H", 0.6667, 0.1667, 0.2667], ["H", 0.8333, 0.5, 0.2667], ["H", 0.0, 0.8333, 0.2667], ["H", 0.0, 0.3333, 0.2667], ["O", 0.0277, 0.52, 0.7727], ["O", 0.4954, 0.7581, 0.9189], ["P", 0.0217, 0.378, 0.7603], ["Y", 0.0587, 0.5738, 0.8241], ["O", 0.6625, 0.4931, 0.7573], ["P", 0.4092, 0.7834, 0.8156], ["O", 0.8724, 0.1752, 0.9639], ["O", 0.0859, 0.4238, 0.8478], ["O", 0.6156, 0.7679, 0.7351], ["O", 0.4078, 0.038, 0.9103], ["O", 0.1544, 0.3676, 0.7721], ["O", 0.4064, 0.3172, 0.7661], ["O", 0.7334, 0.769, 0.9148], ["O", 0.9904, 0.4833, 0.6556], ["Y", 0.1353, 0.6109, 0.6884], ["O", 0.0069, 0.5016, 0.9626], ["O", 0.6728, 0.8345, 0.658], ["O", 0.148, 0.791, 0.7285], ["O", 0.7267, 0.1158, 0.7166], ["O", 0.0673, 0.9622, 0.8918], ["Y", 0.4628, 0.5572, 0.7655], ["P", 0.0066, 0.5096, 0.9268], ["O", 0.3342, 0.3051, 0.9083], ["P", 0.7555, 0.8287, 0.7532], ["Y", 0.9567, 0.2537, 0.8753], ["O", 0.5605, 0.9208, 0.811], ["O", 0.0114, 0.7512, 0.7938], ["O", 0.4662, 0.5064, 0.8262], ["P", 0.705, 0.34, 0.8595], ["O", 0.7963, 0.9806, 0.7649], ["Y", 0.3503, 0.5055, 0.9277], ["O", 0.3357, 0.1837, 0.9661], ["O", 0.1445, 0.1488, 0.7174], ["O", 0.5121, 0.0002, 0.9623], ["O", 0.841, 0.6607, 0.6564], ["Y", 0.6481, 0.0745, 0.7616], ["Y", 0.9064, 0.6335, 0.75], ["O", 0.2769, 0.793, 0.8238], ["O", 0.7146, 0.0029, 0.9157], ["O", 0.1471, 0.3185, 0.9643], ["Y", 0.5095, 0.6943, 0.6885], ["O", 0.478, 0.5524, 0.8805], ["P", 0.0098, 0.1786, 0.9508], ["P", 0.3223, 0.8705, 0.7288], ["O", 0.3777, 0.5056, 0.7208], ["O", 0.5956, 0.2401, 0.7701], ["Y", 0.1492, 0.9703, 0.6886], ["O", 0.6497, 0.3761, 0.8901], ["P", 0.068, 0.0179, 0.8608], ["O", 0.4037, 0.9177, 0.7584], ["O", 0.9928, 0.9834, 0.7955], ["O", 0.9095, 0.3528, 0.9159], ["Y", 0.6363, 0.1677, 0.9242], ["Y", 0.2423, 0.0854, 0.9257], ["P", 0.5172, 0.6284, 0.8496], ["O", 0.8417, 0.471, 0.8471], ["Y", 0.3527, 0.3397, 0.6911], ["O", 0.3637, 0.0062, 0.7094], ["P", 0.7609, 0.5399, 0.6802], ["O", 0.0316, 0.1841, 0.9176], ["O", 0.1862, 0.8582, 0.9616], ["O", 0.8766, 0.5457, 0.7026], ["O", 0.3264, 0.1546, 0.66], ["O", 0.1539, 0.3205, 0.6612], ["O", 0.8819, 0.8258, 0.7375], ["O", 0.3283, 0.6551, 0.9645], ["O", 0.4926, 0.9848, 0.657], ["O", 0.1995, 0.1599, 0.8514], ["O", 0.0138, 0.0432, 0.9637], ["P", 0.0833, 0.9103, 0.803], ["O", 0.0673, 0.8953, 0.8392], ["O", 0.6758, 0.3414, 0.9599], ["O", 0.2294, 0.0145, 0.7903], ["O", 0.8119, 0.1751, 0.6579], ["O", 0.5124, 0.5153, 0.9608], ["O", 0.151, 0.8073, 0.6592], ["O", 0.9332, 0.0349, 0.8546], ["O", 0.6856, 0.3869, 0.6611], ["O", 0.3787, 0.674, 0.7908], ["O", 0.3522, 0.76, 0.713], ["O", 0.6761, 0.7407, 0.8473], ["Y", 0.7751, 0.9188, 0.8165], ["Y", 0.3308, 0.8228, 0.9322], ["O", 0.7106, 0.7361, 0.783], ["O", 0.576, 0.2852, 0.8384], ["O", 0.7338, 0.2152, 0.8687], ["O", 0.8847, 0.2522, 0.7736], ["Y", 0.9528, 0.1765, 0.6917], ["P", 0.659, 0.848, 0.9266], ["P", 0.5499, 0.3311, 0.7526], ["O", 0.4291, 0.7116, 0.8468], ["O", 0.948, 0.6046, 0.9163], ["O", 0.6567, 0.5663, 0.6977], ["O", 0.1649, 0.5685, 0.9161], ["Y", 0.5998, 0.1576, 0.6862], ["O", 0.473, 0.5015, 0.6567], ["O", 0.998, 0.0097, 0.6607], ["O", 0.319, 0.6534, 0.6578], ["Y", 0.4196, 0.3265, 0.8631], ["Y", 0.1696, 0.1693, 0.7654], ["Y", 0.7244, 0.563, 0.9283], ["O", 0.0277, 0.3862, 0.7251], ["O", 0.5214, 0.2891, 0.7189], ["O", 0.842, 0.6796, 0.9651], ["O", 0.6752, 0.852, 0.9625]]}, "structure_after_r2scan": {"lattice_angstrom": [[9.228, 5.328, 0.0], [-9.228, 5.328, 0.0], [0.0, 0.0, 44.134]], "sites_fractional": [["Si", 0.9965, 0.4939, 0.6189], ["Si", 0.1615, 0.8232, 0.6212], ["Si", 0.9952, 0.9991, 0.6225], ["Si", 0.1594, 0.3283, 0.6228], ["Si", 0.3284, 0.6612, 0.6205], ["Si", 0.3274, 0.1588, 0.6219], ["Si", 0.4906, 0.4978, 0.6205], ["Si", 0.6654, 0.8332, 0.6217], ["Si", 0.4931, 0.9929, 0.6206], ["Si", 0.6672, 0.342, 0.62], ["Si", 0.8314, 0.6653, 0.6187], ["Si", 0.8261, 0.1668, 0.6209], ["C", 0.1633, 0.6622, 0.6058], ["C", 0.3269, 0.9939, 0.607], ["C", 0.1636, 0.164, 0.6078], ["C", 0.3252, 0.4944, 0.6062], ["C", 0.4972, 0.8292, 0.6066], ["C", 0.4951, 0.3306, 0.608], ["C", 0.6629, 0.6637, 0.607], ["C", 0.8307, 0.0006, 0.6073], ["C", 0.6604, 0.1687, 0.6075], ["C", 0.8319, 0.5001, 0.6053], ["C", 0.9978, 0.833, 0.6075], ["C", 0.9957, 0.3276, 0.6062], ["Si", 0.1666, 0.6662, 0.5636], ["Si", 0.3317, 0.9985, 0.5642], ["Si", 0.1659, 0.1663, 0.5646], ["Si", 0.3312, 0.4986, 0.5639], ["Si", 0.4994, 0.8323, 0.5641], ["Si", 0.4989, 0.3324, 0.5642], ["Si", 0.6656, 0.6663, 0.564], ["Si", 0.8333, 0.0004, 0.5644], ["Si", 0.6655, 0.1675, 0.5641], ["Si", 0.8328, 0.4996, 0.5631], ["Si", 0.0, 0.834, 0.5642], ["Si", 0.0, 0.3319, 0.5639], ["C", 0.1667, 0.5, 0.5497], ["C", 0.3333, 0.8333, 0.5497], ["C", 0.1667, 1.0, 0.5497], ["C", 0.3333, 0.3333, 0.5497], ["C", 0.5, 0.6667, 0.5497], ["C", 0.5, 0.1667, 0.5497], ["C", 0.6667, 0.5, 0.5497], ["C", 0.8333, 0.8333, 0.5497], ["C", 0.6667, 1.0, 0.5497], ["C", 0.8333, 0.3333, 0.5497], ["C", 0.0, 0.6667, 0.5497], ["C", 0.0, 0.1667, 0.5497], ["Si", 0.1667, 0.5, 0.5068], ["Si", 0.3333, 0.8333, 0.5068], ["Si", 0.1667, 1.0, 0.5068], ["Si", 0.3333, 0.3333, 0.5068], ["Si", 0.5, 0.6667, 0.5068], ["Si", 0.5, 0.1667, 0.5068], ["Si", 0.6667, 0.5, 0.5068], ["Si", 0.8333, 0.8333, 0.5068], ["Si", 0.6667, 1.0, 0.5068], ["Si", 0.8333, 0.3333, 0.5068], ["Si", 0.0, 0.6667, 0.5068], ["Si", 0.0, 0.1667, 0.5068], ["C", 0.1667, 0.6667, 0.4925], ["C", 0.3333, 0.0, 0.4925], ["C", 0.1667, 0.1667, 0.4925], ["C", 0.3333, 0.5, 0.4925], ["C", 0.5, 0.8333, 0.4925], ["C", 0.5, 0.3333, 0.4925], ["C", 0.6667, 0.6667, 0.4925], ["C", 0.8333, 0.0, 0.4925], ["C", 0.6667, 0.1667, 0.4925], ["C", 0.8333, 0.5, 0.4925], ["C", 0.0, 0.8333, 0.4925], ["C", 0.0, 0.3333, 0.4925], ["Si", 0.1667, 0.6667, 0.4498], ["Si", 0.3333, 0.0, 0.4498], ["Si", 0.1667, 0.1667, 0.4498], ["Si", 0.3333, 0.5, 0.4498], ["Si", 0.5, 0.8333, 0.4498], ["Si", 0.5, 0.3333, 0.4498], ["Si", 0.6667, 0.6667, 0.4498], ["Si", 0.8333, 0.0, 0.4498], ["Si", 0.6667, 0.1667, 0.4498], ["Si", 0.8333, 0.5, 0.4498], ["Si", 0.0, 0.8333, 0.4498], ["Si", 0.0, 0.3333, 0.4498], ["C", 1.0, 0.5, 0.4356], ["C", 0.1667, 0.8333, 0.4356], ["C", 0.0, 0.0, 0.4356], ["C", 0.1667, 0.3333, 0.4356], ["C", 0.3333, 0.6667, 0.4356], ["C", 0.3333, 0.1667, 0.4356], ["C", 0.5, 0.5, 0.4356], ["C", 0.6667, 0.8333, 0.4356], ["C", 0.5, 1.0, 0.4356], ["C", 0.6667, 0.3333, 0.4356], ["C", 0.8333, 0.6667, 0.4356], ["C", 0.8333, 0.1667, 0.4356], ["Si", 1.0, 0.5, 0.3927], ["Si", 0.1667, 0.8333, 0.3927], ["Si", 0.0, 0.0, 0.3927], ["Si", 0.1667, 0.3333, 0.3927], ["Si", 0.3333, 0.6667, 0.3927], ["Si", 0.3333, 0.1667, 0.3927], ["Si", 0.5, 0.5, 0.3927], ["Si", 0.6667, 0.8333, 0.3927], ["Si", 0.5, 1.0, 0.3927], ["Si", 0.6667, 0.3333, 0.3927], ["Si", 0.8333, 0.6667, 0.3927], ["Si", 0.8333, 0.1667, 0.3927], ["C", 0.1667, 0.6667, 0.3784], ["C", 0.3333, 0.0, 0.3784], ["C", 0.1667, 0.1667, 0.3784], ["C", 0.3333, 0.5, 0.3784], ["C", 0.5, 0.8333, 0.3784], ["C", 0.5, 0.3333, 0.3784], ["C", 0.6667, 0.6667, 0.3784], ["C", 0.8333, 0.0, 0.3784], ["C", 0.6667, 0.1667, 0.3784], ["C", 0.8333, 0.5, 0.3784], ["C", 0.0, 0.8333, 0.3784], ["C", 0.0, 0.3333, 0.3784], ["H", 0.1667, 0.6667, 0.3542], ["H", 0.3333, 0.0, 0.3542], ["H", 0.1667, 0.1667, 0.3542], ["H", 0.3333, 0.5, 0.3542], ["H", 0.5, 0.8333, 0.3542], ["H", 0.5, 0.3333, 0.3542], ["H", 0.6667, 0.6667, 0.3542], ["H", 0.8333, 0.0, 0.3542], ["H", 0.6667, 0.1667, 0.3542], ["H", 0.8333, 0.5, 0.3542], ["H", 0.0, 0.8333, 0.3542], ["H", 0.0, 0.3333, 0.3542], ["Si", 0.0035, 0.5049, 0.9998], ["Si", 0.1736, 0.8409, 0.9983], ["Si", 0.0047, 0.0041, 0.0029], ["Si", 0.1696, 0.3344, 0.0033], ["Si", 0.3346, 0.6658, 0.0003], ["Si", 0.3404, 0.1723, 0.0015], ["Si", 0.5068, 0.5031, 0.998], ["Si", 0.6677, 0.8347, 0.9996], ["Si", 0.5033, 0.0007, 0.9989], ["Si", 0.6711, 0.3375, 0.9971], ["Si", 0.8377, 0.6709, 0.0001], ["Si", 0.8392, 0.169, 0.0023], ["C", 0.169, 0.6706, 0.0135], ["C", 0.3389, 0.0034, 0.0143], ["C", 0.17, 0.1693, 0.016], ["C", 0.3376, 0.4999, 0.0138], ["C", 0.502, 0.834, 0.014], ["C", 0.508, 0.3392, 0.0139], ["C", 0.6693, 0.67, 0.0138], ["C", 0.835, 0.0005, 0.0147], ["C", 0.6713, 0.1696, 0.0125], ["C", 0.8365, 0.5018, 0.0135], ["C", 0.0057, 0.838, 0.0138], ["C", 0.0034, 0.3378, 0.0148], ["Si", 0.1668, 0.6678, 0.0566], ["Si", 0.3343, 0.9999, 0.0568], ["Si", 0.1675, 0.167, 0.0581], ["Si", 0.3346, 0.4998, 0.057], ["Si", 0.5, 0.8333, 0.0567], ["Si", 0.5024, 0.3351, 0.0566], ["Si", 0.6664, 0.6667, 0.0566], ["Si", 0.8328, 0.9992, 0.0576], ["Si", 0.667, 0.1674, 0.0564], ["Si", 0.8333, 0.4998, 0.0565], ["Si", 0.0014, 0.8341, 0.0569], ["Si", 0.0003, 0.3346, 0.0576], ["C", 0.1667, 0.5, 0.0712], ["C", 0.3333, 0.8333, 0.0712], ["C", 0.1667, 1.0, 0.0712], ["C", 0.3333, 0.3333, 0.0712], ["C", 0.5, 0.6667, 0.0712], ["C", 0.5, 0.1667, 0.0712], ["C", 0.6667, 0.5, 0.0712], ["C", 0.8333, 0.8333, 0.0712], ["C", 0.6667, 1.0, 0.0712], ["C", 0.8333, 0.3333, 0.0712], ["C", 0.0, 0.6667, 0.0712], ["C", 0.0, 0.1667, 0.0712], ["Si", 0.1667, 0.5, 0.1141], ["Si", 0.3333, 0.8333, 0.1141], ["Si", 0.1667, 1.0, 0.1141], ["Si", 0.3333, 0.3333, 0.1141], ["Si", 0.5, 0.6667, 0.1141], ["Si", 0.5, 0.1667, 0.1141], ["Si", 0.6667, 0.5, 0.1141], ["Si", 0.8333, 0.8333, 0.1141], ["Si", 0.6667, 1.0, 0.1141], ["Si", 0.8333, 0.3333, 0.1141], ["Si", 0.0, 0.6667, 0.1141], ["Si", 0.0, 0.1667, 0.1141], ["C", 0.1667, 0.6667, 0.1284], ["C", 0.3333, 0.0, 0.1284], ["C", 0.1667, 0.1667, 0.1284], ["C", 0.3333, 0.5, 0.1284], ["C", 0.5, 0.8333, 0.1284], ["C", 0.5, 0.3333, 0.1284], ["C", 0.6667, 0.6667, 0.1284], ["C", 0.8333, 0.0, 0.1284], ["C", 0.6667, 0.1667, 0.1284], ["C", 0.8333, 0.5, 0.1284], ["C", 0.0, 0.8333, 0.1284], ["C", 0.0, 0.3333, 0.1284], ["Si", 0.1667, 0.6667, 0.1712], ["Si", 0.3333, 0.0, 0.1712], ["Si", 0.1667, 0.1667, 0.1712], ["Si", 0.3333, 0.5, 0.1712], ["Si", 0.5, 0.8333, 0.1712], ["Si", 0.5, 0.3333, 0.1712], ["Si", 0.6667, 0.6667, 0.1712], ["Si", 0.8333, 0.0, 0.1712], ["Si", 0.6667, 0.1667, 0.1712], ["Si", 0.8333, 0.5, 0.1712], ["Si", 0.0, 0.8333, 0.1712], ["Si", 0.0, 0.3333, 0.1712], ["C", 1.0, 0.5, 0.1853], ["C", 0.1667, 0.8333, 0.1853], ["C", 0.0, 0.0, 0.1853], ["C", 0.1667, 0.3333, 0.1853], ["C", 0.3333, 0.6667, 0.1853], ["C", 0.3333, 0.1667, 0.1853], ["C", 0.5, 0.5, 0.1853], ["C", 0.6667, 0.8333, 0.1853], ["C", 0.5, 1.0, 0.1853], ["C", 0.6667, 0.3333, 0.1853], ["C", 0.8333, 0.6667, 0.1853], ["C", 0.8333, 0.1667, 0.1853], ["Si", 1.0, 0.5, 0.2282], ["Si", 0.1667, 0.8333, 0.2282], ["Si", 0.0, 0.0, 0.2282], ["Si", 0.1667, 0.3333, 0.2282], ["Si", 0.3333, 0.6667, 0.2282], ["Si", 0.3333, 0.1667, 0.2282], ["Si", 0.5, 0.5, 0.2282], ["Si", 0.6667, 0.8333, 0.2282], ["Si", 0.5, 1.0, 0.2282], ["Si", 0.6667, 0.3333, 0.2282], ["Si", 0.8333, 0.6667, 0.2282], ["Si", 0.8333, 0.1667, 0.2282], ["C", 0.1667, 0.6667, 0.2425], ["C", 0.3333, 0.0, 0.2425], ["C", 0.1667, 0.1667, 0.2425], ["C", 0.3333, 0.5, 0.2425], ["C", 0.5, 0.8333, 0.2425], ["C", 0.5, 0.3333, 0.2425], ["C", 0.6667, 0.6667, 0.2425], ["C", 0.8333, 0.0, 0.2425], ["C", 0.6667, 0.1667, 0.2425], ["C", 0.8333, 0.5, 0.2425], ["C", 0.0, 0.8333, 0.2425], ["C", 0.0, 0.3333, 0.2425], ["H", 0.1667, 0.6667, 0.2667], ["H", 0.3333, 0.0, 0.2667], ["H", 0.1667, 0.1667, 0.2667], ["H", 0.3333, 0.5, 0.2667], ["H", 0.5, 0.8333, 0.2667], ["H", 0.5, 0.3333, 0.2667], ["H", 0.6667, 0.6667, 0.2667], ["H", 0.8333, 0.0, 0.2667], ["H", 0.6667, 0.1667, 0.2667], ["H", 0.8333, 0.5, 0.2667], ["H", 0.0, 0.8333, 0.2667], ["H", 0.0, 0.3333, 0.2667], ["O", 0.0177, 0.4967, 0.7715], ["O", 0.4965, 0.7526, 0.9182], ["P", 0.9977, 0.3479, 0.7595], ["Y", 0.0602, 0.5464, 0.8233], ["O", 0.6575, 0.4664, 0.757], ["P", 0.4093, 0.7512, 0.8175], ["O", 0.8722, 0.1695, 0.9638], ["O", 0.0807, 0.3924, 0.8469], ["O", 0.6184, 0.7629, 0.7355], ["O", 0.404, 0.0347, 0.9098], ["O", 0.121, 0.3255, 0.7721], ["O", 0.3983, 0.3006, 0.764], ["O", 0.7385, 0.7705, 0.9146], ["O", 0.9882, 0.482, 0.6549], ["Y", 0.1344, 0.5989, 0.6876], ["O", 0.0069, 0.4976, 0.9622], ["O", 0.671, 0.8328, 0.658], ["O", 0.1415, 0.7698, 0.7276], ["O", 0.7144, 0.0829, 0.7156], ["O", 0.0701, 0.945, 0.8916], ["Y", 0.4708, 0.5438, 0.7644], ["P", 0.006, 0.5018, 0.9265], ["O", 0.3242, 0.293, 0.9084], ["P", 0.76, 0.8178, 0.753], ["Y", 0.9506, 0.231, 0.8764], ["O", 0.5582, 0.888, 0.8107], ["O", 0.0168, 0.7304, 0.7938], ["O", 0.471, 0.4815, 0.8292], ["P", 0.7076, 0.3249, 0.8594], ["O", 0.8034, 0.9692, 0.7654], ["Y", 0.3509, 0.4981, 0.9279], ["O", 0.3384, 0.1841, 0.9659], ["O", 0.1376, 0.1345, 0.7168], ["O", 0.5092, 0.9963, 0.962], ["O", 0.8409, 0.6556, 0.6566], ["Y", 0.6339, 0.04, 0.7606], ["Y", 0.9012, 0.6154, 0.7502], ["O", 0.279, 0.7631, 0.8262], ["O", 0.7127, 0.9988, 0.9151], ["O", 0.1458, 0.3134, 0.964], ["Y", 0.511, 0.688, 0.6882], ["O", 0.5008, 0.5405, 0.8834], ["P", 0.0092, 0.1719, 0.9513], ["P", 0.3152, 0.8527, 0.7294], ["O", 0.3759, 0.4988, 0.721], ["O", 0.5713, 0.2015, 0.7639], ["Y", 0.1501, 0.9612, 0.688], ["O", 0.6532, 0.3619, 0.8902], ["P", 0.073, 0.9996, 0.8605], ["O", 0.3884, 0.882, 0.7597], ["O", 0.9917, 0.9571, 0.7952], ["O", 0.9116, 0.3444, 0.9159], ["Y", 0.6326, 0.1631, 0.9246], ["Y", 0.2343, 0.0735, 0.9273], ["P", 0.5296, 0.6072, 0.8515], ["O", 0.8447, 0.4538, 0.8468], ["Y", 0.337, 0.3296, 0.6901], ["O", 0.3593, 0.9962, 0.7126], ["P", 0.7599, 0.5347, 0.6803], ["O", 0.0292, 0.1695, 0.9181], ["O", 0.1869, 0.8556, 0.9613], ["O", 0.8731, 0.5342, 0.7025], ["O", 0.3218, 0.148, 0.6597], ["O", 0.1483, 0.3156, 0.6607], ["O", 0.8837, 0.8138, 0.7364], ["O", 0.3286, 0.6523, 0.964], ["O", 0.4885, 0.9869, 0.6569], ["O", 0.2057, 0.1378, 0.8504], ["O", 0.014, 0.0375, 0.9643], ["P", 0.0862, 0.8887, 0.8032], ["O", 0.0679, 0.8738, 0.8393], ["O", 0.6759, 0.3391, 0.9597], ["O", 0.2309, 0.9946, 0.7903], ["O", 0.8109, 0.1728, 0.6577], ["O", 0.5128, 0.5119, 0.9606], ["O", 0.1522, 0.8023, 0.6585], ["O", 0.9397, 0.0194, 0.854], ["O", 0.6834, 0.383, 0.6611], ["O", 0.3721, 0.637, 0.7934], ["O", 0.3534, 0.7547, 0.7109], ["O", 0.6871, 0.7183, 0.8465], ["Y", 0.7788, 0.8996, 0.817], ["Y", 0.3311, 0.818, 0.9319], ["O", 0.7151, 0.719, 0.7817], ["O", 0.5785, 0.2702, 0.8384], ["O", 0.7329, 0.1983, 0.8687], ["O", 0.8536, 0.2331, 0.7724], ["Y", 0.9403, 0.1513, 0.691], ["P", 0.6595, 0.8444, 0.9264], ["P", 0.538, 0.3088, 0.7499], ["O", 0.4392, 0.6884, 0.8489], ["O", 0.9445, 0.5936, 0.9155], ["O", 0.6608, 0.5673, 0.6981], ["O", 0.1643, 0.5621, 0.9156], ["Y", 0.6003, 0.1512, 0.6868], ["O", 0.4716, 0.4943, 0.657], ["O", 0.9973, 0.002, 0.6601], ["O", 0.32, 0.6476, 0.6574], ["Y", 0.4211, 0.3041, 0.8651], ["Y", 0.162, 0.1462, 0.7649], ["Y", 0.7236, 0.5587, 0.9278], ["O", 0.0079, 0.3564, 0.7244], ["O", 0.5121, 0.284, 0.7156], ["O", 0.8414, 0.6759, 0.9643], ["O", 0.6742, 0.8496, 0.9623]]}, "definitions": "The barrier for holes is the channel's valence edge less the insulator's, and that for electrons is the insulator's conduction edge less the channel's. By our own rule, the glass's valence edge passes over one filled level for every 20 anions, which in oxides usually puts it 0.2 to 0.7 eV under the highest, and with nitrogen can put it further. Its conduction edge passes over up to as many empty levels that are spread over fewer than ten atoms.", "run_times": ["r²SCAN and HSE06 on the channel's crystal (8 atoms): 8 s on 16 vCPUs (Intel Xeon).", "melt, quench and vibrations of the glass with PET-MAD, 6 runs (104 atoms): 1,890 to 2,633 s each on 4 vCPUs (AMD EPYC).", "r²SCAN relaxation of the glass in the DFT code, 6 runs (104 atoms): 141 to 347 s each on 16 vCPUs (AMD EPYC, Intel Xeon).", "levels of the glass in the DFT code, once with HSE06 and twice with dielectric-dependent PBE0, 6 runs (104 atoms): 183 to 404 s each on 16 vCPUs (AMD EPYC, Intel Xeon).", "melt and quench of the insulator on the channel with PET-MAD, 10 runs (273 atoms): 1,153 to 1,416 s each on 16 vCPUs (AMD EPYC).", "r²SCAN relaxation of the stack in the DFT code, 10 runs (369 atoms): 202 to 461 s each on 16 vCPUs (AMD EPYC, Intel Xeon)."]}